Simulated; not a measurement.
{"material": "amorphous SiO₂/largely crystalline HfO₂ with an oxide layer of 50% La and 50% Ra", "family": "dipole layers between amorphous silica and largely crystalline hafnia", "design": {"dopant": "La", "codopant": "Ra", "share": 50}, "added_cations_1e14_per_cm2": {"La": 3.63, "Ra": 3.63}, "method": "Learned potentials made this structure. NEP89 quenched the two films, and PET-MAD relaxed them, and then, with every mass set to 25 u, melted the middle of the stack at 5000 K, held it at 3200 K for 4.5 ps, cooled it to 1400 K in 9 ps and then to 100 K, and relaxed it. r²SCAN at 500 eV (PAW, Γ point, dipole correction) then relaxed it for up to 12 steps, towards 0.12 eV/Å. Atoms tagged 0 stayed where the potentials put them, and those tagged 2 moved as one body. The undoped stacks' and crystalline oxides' values were calculated beforehand in the DFT code, with the same PAW files. A threshold shift is the vacuum step of a blank, which is the same stack with a layer of HfO₂, less this stack's.", "check_against_measurements": "This method missed its check: for six elements, differences between mean shifts were 0.32 V off, where 0.25 was allowed and predicting no change gives 0.44. That supports a large change's direction, and not its size. The other quantities are unchecked. No measured shift was compared for Ra.", "limits": "There is no silicon channel, gate metal or fixed charge, and the layer was put at the interface by hand. The potentials have no explicit long-range electrostatics. PET-MAD's energies favour large dipoles more than r²SCAN's do, so it probably exaggerates differences between layers. The slab's free faces can set its gap. The melt's height is fixed by an assumed volume for each oxide, which the added thickness mostly repeats.", "note": "This is one small glass. Its step scatters from glass to glass by 0.6 to 1.2 V, depending on the layer, so only the mean of many is a prediction. A state's shares are as the DFT code divides it among the atoms, and another division would give other shares.", "zero_of_the_shifts": "The blank only adds HfO₂ to HfO₂, which should shift nothing, yet its vacuum step lies 0.26 ± 0.05 V from that of the stack with no layer, for an unknown cause. So the zero of these shifts is unsure by about that much, and those from the blank were mostly more negative than the measured ones.", "threshold_shift_of_all_cells_V": {"mean": -1.103, "standard_error": 0.084, "cells": 127, "mean_from_the_stack_with_no_layer": -0.842}, "r2SCAN": {"vacuum_step_hafnia_less_silica_eV": 1.182, "slab_gap_eV": 3.178, "highest_filled_state_shares": {"Si": 0.0, "O": 0.95, "Hf": 0.05, "La": 0.0, "Ra": 0.0}, "lowest_empty_state_shares": {"Si": 0.2, "O": 0.62, "Hf": 0.0, "La": 0.17, "Ra": 0.01}, "threshold_shift_V": -2.601, "largest_force_left_eV_per_angstrom": 0.116, "dopants": {"La": {"effective_coordination_number": 4.04, "oxygen_bond_angstrom": 2.339, "share_of_its_oxygens_on_Si": 0.47, "share_of_its_oxygens_on_Hf": 0.59}, "Ra": {"effective_coordination_number": 5.68, "oxygen_bond_angstrom": 2.763, "share_of_its_oxygens_on_Si": 0.35, "share_of_its_oxygens_on_Hf": 0.65}}, "Si_O_Si_bridges": 43, "oxygens_on_one_Si": 10, "O_O_bonds": 0}, "structure_from_the_learned_potentials": {"cell_angstrom": [10.5, 10.5, 30.0], "elements": "Si O O Si Si Si Si O O Si Si O Si O O O O O O Si O O Si O O O O Si O Si O Si O O O O O O Si O O O Si O Si O Si Si O Si O Si Si O O Si O O O O O O O Si O Si O O O O O O O O O Hf Hf Hf O O O Hf O Hf O Hf O Hf Hf Hf O O O Hf O O Hf Hf O O Hf Hf O O O Hf O O Hf O O Hf O O O O O Hf Hf O O Hf O O Hf O O Hf Hf O O O O O O O O O O O Hf O O O O La O O La Ra O O La O O Ra O Ra La O Ra O", "tags": "000110000011010101110110011001011111011101001111100011011110010010101010121212222212222122112112112121211122111211212122112212222111211211211122111111111111111111", "positions_angstrom": [[0.76, 0.581, 5.976], [4.452, 4.374, 8.142], [8.65, 3.185, 6.865], [3.477, 0.475, 13.772], [9.937, 4.683, 10.684], [4.683, 7.5, 6.676], [5.706, 1.906, 6.069], [0.191, 9.733, 6.683], [2.17, 0.05, 5.324], [8.631, 1.666, 6.276], [6.065, 6.868, 10.593], [4.49, 7.05, 10.317], [9.533, 9.768, 7.826], [2.583, 9.596, 13.664], [4.379, 6.017, 6.063], [7.562, 4.231, 14.364], [1.183, 1.844, 6.902], [1.724, 0.13, 10.636], [6.077, 5.541, 11.488], [10.26, 2.11, 12.316], [5.341, 3.475, 5.804], [5.91, 10.255, 9.347], [5.405, 4.039, 11.439], [3.704, 10.429, 7.579], [3.813, 7.754, 8.032], [6.691, 0.395, 11.689], [0.318, 6.044, 10.752], [9.352, 4.511, 7.469], [2.787, 3.875, 6.166], [2.418, 7.954, 13.844], [4.206, 8.718, 5.685], [8.824, 4.188, 13.389], [10.073, 10.007, 9.292], [10.214, 4.33, 14.162], [0.177, 3.287, 11.167], [6.365, 3.157, 10.477], [7.197, 1.58, 5.526], [6.467, 8.292, 11.296], [3.255, 4.311, 9.24], [3.875, 4.081, 10.714], [8.646, 0.603, 7.519], [3.853, 1.366, 9.753], [1.56, 3.396, 7.113], [2.054, 3.38, 8.658], [3.214, 7.174, 9.377], [3.225, 1.673, 14.776], [1.044, 7.423, 11.181], [3.24, 0.479, 10.971], [1.97, 8.013, 9.97], [7.62, 7.162, 7.824], [9.89, 1.242, 5.283], [4.726, 0.668, 8.609], [5.834, 9.752, 10.981], [3.394, 1.276, 12.331], [8.622, 8.436, 7.821], [0.226, 10.104, 10.756], [7.066, 6.762, 9.303], [4.21, 9.68, 11.152], [5.163, 3.459, 12.899], [9.582, 4.357, 9.065], [0.354, 4.46, 6.834], [0.04, 8.675, 11.483], [4.675, 0.869, 5.349], [4.265, 4.461, 6.518], [9.813, 0.781, 11.406], [3.661, 10.243, 5.954], [2.529, 5.742, 9.175], [8.454, 5.859, 7.24], [1.38, 7.564, 14.964], [5.608, 1.663, 7.686], [8.799, 4.901, 11.84], [6.298, 7.531, 6.937], [5.095, 5.068, 21.085], [6.578, 1.549, 24.715], [4.78, 10.153, 18.98], [5.14, 1.548, 23.189], [7.128, 1.768, 18.028], [10.395, 5.043, 23.185], [6.252, 10.296, 22.902], [9.023, 5.042, 24.653], [3.726, 6.803, 22.709], [10.39, 1.547, 23.186], [2.839, 1.867, 19.87], [5.137, 8.549, 23.194], [3.724, 10.301, 22.706], [7.725, 10.296, 24.287], [8.984, 3.287, 22.701], [3.892, 6.581, 20.516], [7.728, 6.795, 24.287], [7.728, 3.292, 24.285], [7.581, 7.33, 18.721], [2.87, 4.73, 19.971], [3.767, 8.553, 24.667], [0.996, 5.191, 19.369], [5.904, 1.967, 16.41], [8.978, 6.797, 22.702], [3.798, 10.494, 20.617], [8.607, 10.42, 20.57], [1.326, 8.548, 24.714], [7.746, 5.068, 20.384], [2.475, 6.797, 24.291], [8.869, 3.446, 20.443], [6.261, 3.296, 22.894], [8.285, 3.445, 18.231], [10.016, 8.546, 21.078], [4.328, 3.273, 20.393], [1.012, 3.295, 22.894], [6.584, 5.044, 24.714], [0.905, 1.356, 19.457], [5.031, 1.504, 21.146], [7.448, 8.701, 20.836], [2.477, 3.295, 24.288], [1.934, 10.034, 20.058], [2.137, 7.105, 19.611], [1.004, 6.797, 22.901], [4.714, 8.528, 20.995], [1.002, 10.298, 22.9], [8.636, 6.851, 20.507], [2.473, 10.298, 24.291], [9.019, 8.547, 24.657], [10.112, 6.768, 19.091], [6.145, 8.655, 19.286], [3.768, 1.548, 24.663], [3.733, 3.294, 22.705], [5.196, 8.627, 15.034], [6.253, 6.798, 22.903], [1.331, 5.045, 24.714], [10.389, 8.548, 23.187], [5.144, 5.045, 23.19], [6.846, 8.003, 15.719], [5.024, 10.422, 14.049], [10.24, 5.092, 21.068], [8.974, 10.298, 22.7], [4.839, 7.007, 18.815], [10.146, 1.485, 21.078], [6.579, 8.546, 24.717], [7.753, 1.732, 20.176], [7.373, 10.228, 18.605], [1.326, 1.551, 24.715], [5.44, 3.011, 18.802], [0.711, 8.554, 19.429], [0.966, 1.536, 17.488], [3.772, 5.046, 24.659], [9.018, 1.542, 24.66], [9.992, 10.29, 19.101], [2.521, 7.143, 16.936], [3.893, 7.306, 14.22], [0.864, 1.837, 13.357], [7.748, 1.621, 10.093], [9.105, 9.299, 16.567], [8.487, 1.449, 16.453], [0.131, 3.308, 19.274], [10.13, 3.167, 16.662], [1.993, 7.183, 12.449], [4.079, 8.91, 16.527], [3.56, 1.061, 17.179], [8.737, 2.546, 12.796], [2.419, 3.94, 13.562], [6.529, 2.083, 14.296], [1.237, 5.054, 17.393], [6.586, 5.39, 17.469], [1.06, 8.689, 17.498]]}, "structure_after_r2SCAN": {"cell_angstrom": [10.5, 10.5, 30.0], "elements": "Si O O Si Si Si Si O O Si Si O Si O O O O O O Si O O Si O O O O Si O Si O Si O O O O O O Si O O O Si O Si O Si Si O Si O Si Si O O Si O O O O O O O Si O Si O O O O O O O O O Hf Hf Hf O O O Hf O Hf O Hf O Hf Hf Hf O O O Hf O O Hf Hf O O Hf Hf O O O Hf O O Hf O O Hf O O O O O Hf Hf O O Hf O O Hf O O Hf Hf O O O O O O O O O O O Hf O O O O La O O La Ra O O La O O Ra O Ra La O Ra O", "tags": "000110000011010101110110011001011111011101001111100011011110010010101010121212222212222122112112112121211122111211212122112212222111211211211122111111111111111111", "positions_angstrom": [[0.76, 0.581, 5.976], [4.452, 4.374, 8.142], [8.65, 3.185, 6.865], [3.505, 0.752, 13.794], [9.95, 4.738, 10.679], [4.683, 7.5, 6.676], [5.706, 1.906, 6.069], [0.191, 9.733, 6.683], [2.17, 0.05, 5.324], [8.631, 1.666, 6.276], [6.042, 6.865, 10.574], [4.459, 7.036, 10.303], [9.533, 9.768, 7.826], [2.647, 9.831, 13.689], [4.379, 6.017, 6.063], [7.449, 4.398, 14.253], [1.183, 1.844, 6.902], [1.768, 0.139, 10.677], [6.052, 5.574, 11.492], [10.3, 2.207, 12.339], [5.341, 3.475, 5.804], [5.859, 10.2, 9.306], [5.228, 4.153, 11.588], [3.704, 10.429, 7.579], [3.813, 7.754, 8.032], [6.772, 0.327, 11.635], [0.328, 6.105, 10.795], [9.352, 4.511, 7.469], [2.787, 3.875, 6.166], [2.416, 8.186, 13.91], [4.206, 8.718, 5.685], [8.716, 4.272, 13.312], [10.13, 10.045, 9.264], [10.072, 4.574, 14.09], [0.243, 3.398, 11.208], [6.145, 3.12, 10.75], [7.197, 1.58, 5.526], [6.469, 8.283, 11.229], [3.231, 4.346, 9.232], [3.769, 4.2, 10.732], [8.646, 0.603, 7.519], [3.854, 1.381, 9.737], [1.56, 3.396, 7.113], [2.054, 3.38, 8.658], [3.184, 7.181, 9.369], [3.266, 1.952, 14.798], [1.026, 7.504, 11.236], [3.275, 0.542, 11.013], [1.971, 8.023, 10.001], [7.62, 7.162, 7.824], [9.89, 1.242, 5.283], [4.726, 0.668, 8.609], [5.851, 9.745, 10.939], [3.418, 1.444, 12.305], [8.622, 8.436, 7.821], [0.246, 10.175, 10.746], [7.04, 6.731, 9.275], [4.241, 9.744, 11.215], [4.846, 3.83, 13.083], [9.582, 4.357, 9.065], [0.354, 4.46, 6.834], [-0.0, 8.748, 11.458], [4.675, 0.869, 5.349], [4.265, 4.461, 6.518], [9.886, 0.882, 11.394], [3.661, 10.243, 5.954], [2.491, 5.769, 9.068], [8.454, 5.859, 7.24], [1.362, 7.892, 15.046], [5.608, 1.663, 7.686], [8.715, 4.92, 11.713], [6.298, 7.531, 6.937], [4.244, 6.295, 21.403], [5.748, 2.792, 25.02], [3.984, 11.383, 19.248], [4.31, 2.79, 23.494], [6.187, 2.904, 18.444], [9.566, 6.286, 23.49], [5.422, 11.539, 23.207], [8.193, 6.284, 24.958], [2.897, 8.046, 23.015], [9.56, 2.79, 23.491], [2.026, 3.08, 20.15], [4.308, 9.792, 23.5], [2.895, 11.544, 23.012], [6.896, 11.539, 24.592], [8.155, 4.53, 23.007], [3.048, 7.806, 20.858], [6.898, 8.038, 24.592], [6.899, 4.535, 24.59], [6.792, 8.628, 19.067], [2.047, 5.962, 20.218], [2.937, 9.796, 24.972], [0.149, 6.421, 19.683], [4.912, 3.042, 16.881], [8.148, 8.04, 23.008], [2.992, 11.748, 20.899], [7.835, 11.607, 20.876], [0.496, 9.791, 25.019], [6.968, 6.294, 20.606], [1.646, 8.04, 24.597], [8.048, 4.632, 20.732], [5.431, 4.538, 23.199], [7.472, 4.501, 18.541], [9.25, 9.787, 21.359], [3.479, 4.498, 20.696], [0.182, 4.538, 23.199], [5.754, 6.286, 25.02], [0.114, 2.586, 19.722], [4.203, 2.743, 21.455], [6.645, 9.902, 21.233], [1.647, 4.538, 24.593], [1.155, 11.258, 20.286], [1.297, 8.305, 19.974], [0.175, 8.04, 23.206], [3.889, 9.782, 21.323], [0.173, 11.541, 23.206], [7.85, 8.089, 20.818], [1.643, 11.541, 24.596], [8.189, 9.79, 24.962], [9.3, 8.04, 19.363], [5.326, 9.866, 19.684], [2.938, 2.791, 24.968], [2.904, 4.537, 23.011], [4.954, 9.012, 15.15], [5.423, 8.041, 23.209], [0.502, 6.288, 25.019], [9.56, 9.791, 23.492], [4.315, 6.288, 23.495], [6.542, 8.465, 15.976], [5.065, 10.775, 14.125], [9.406, 6.339, 21.365], [8.145, 11.541, 23.005], [4.022, 8.239, 19.194], [9.369, 2.695, 21.362], [5.749, 9.789, 25.022], [6.936, 2.921, 20.582], [6.576, 11.412, 19.027], [0.496, 2.794, 25.021], [4.709, 4.28, 19.226], [-0.058, 9.778, 19.67], [0.163, 2.756, 17.722], [2.942, 6.289, 24.964], [8.189, 2.785, 24.965], [9.217, 11.488, 19.36], [1.846, 8.113, 17.268], [3.89, 7.563, 14.243], [0.874, 1.936, 13.407], [7.743, 1.816, 10.377], [8.226, 10.259, 17.054], [7.51, 2.488, 16.777], [-0.687, 4.518, 19.574], [9.25, 4.273, 16.947], [1.94, 7.356, 12.543], [3.73, 9.45, 16.55], [2.516, 1.528, 17.207], [8.758, 2.639, 12.735], [2.208, 4.225, 13.639], [5.922, 2.708, 14.953], [0.327, 6.27, 17.716], [5.778, 6.526, 18.03], [0.458, 9.822, 17.717]]}, "run_times": ["melt and quench of 2 cells with the learned potential PET-MAD, 64 runs (162 atoms): 2,928 to 5,736 s each on 4 vCPUs (AMD EPYC, Intel Xeon).", "r²SCAN relaxation, 128 runs (162 atoms): 255 to 2,929 s each on 16 vCPUs (AMD EPYC, Intel Xeon).", "HSE06 single point, 4 runs (162 atoms): 498 to 577 s each on 16 vCPUs (AMD EPYC)."]}